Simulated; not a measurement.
{"formula": "Cr2CoB2", "space_group": "Immm", "property": "plasma frequency and Fermi velocity", "method": {"name": "r²SCAN", "program": "The DFT code and BoltzTraP2 26.3.1", "known_error": "In our tests on 28 metals, its plasma frequencies missed the measured ones by 13% in the median and were mostly too high, most of all in the magnets Fe and FeSn, at 1.7 and 2.6 times the measured."}, "notes": ["BoltzTraP2 interpolated the bands from 698 irreducible k-points. The sums over the Fermi surface are at 300 K, without spin–orbit coupling. The plasma frequency is Drude's, unscreened. All electrons are taken to have one mean free path λ, which isn't calculated. Correlations that make electrons heavier are left out.", "These are the figures of the magnetic order that is given, and can change much with that order.", "The remaining notes are on the crystal's structure and ground state.", "r²SCAN puts the magnetic metals Cr, Fe and Co too low in energy beside many of their compounds, so one that has been made can seem unstable, most of all where that element is among its competing phases.", "r²SCAN can give a metal moments that are too large, or that the real one lacks, and can choose the wrong order."], "structure": {"cell": {"a": 2.985, "b": 4.396, "c": 6.713}, "sites": [["Cr", "4i", 0, 0, 0.2988], ["Co", "2b", 0, 0.5, 0.5], ["B", "4g", 0, 0.3016, 0]], "relaxed_in": "r²SCAN", "starting_structure": "a guess, made by putting other elements into another crystal's structure, and relaxing or resizing it with learned potentials"}, "values": {"plasma_frequency_eV": 2.52, "rms_fermi_velocity_1e5_m_per_s": 1.59, "resistivity_times_mean_free_path_1e-16_ohm_m2": 12.9, "lowest_plasma_frequency_eV": 2.02, "highest_plasma_frequency_eV": 2.76, "resistivity_times_mean_free_path_along_best_axis_1e-16_ohm_m2": 10.9, "resistivity_times_mean_free_path_along_worst_axis_1e-16_ohm_m2": 18.8}, "ground_state": {"method": "r²SCAN", "program": "dft", "energy_above_hull_meV_per_atom": 71, "magnetic_order": "antiferromagnetic"}, "notes_on_the_results": {"notes": ["The plasma frequency is 2.76 eV along b, 2.72 along a and 2.02 along c, with a root mean square of 2.52. On their own k-mesh, these sums have 0.85 states per eV and atom at the Fermi level.", "The resistivity times λ is 10.9 × 10⁻¹⁶ Ω m² along b, 11.5 along a and 18.8 along c, with a harmonic mean of 12.9."]}, "run_times": {"this_property": ["r²SCAN single point with band energies, 3 runs (5 atoms, 2,048 k-points, spin-polarised): from 19 s (bands at 283 k-points) to 25 s (bands at 698 k-points) on 16 vCPUs (Intel Xeon), summing to 66 s.", "BoltzTraP2, band interpolation and Boltzmann transport, 2 runs (5 atoms, 6 bands): 6 s (283 irreducible k-points) and 8 s (698 irreducible k-points) on 4 vCPUs (Intel Xeon).", "Together these used 19 vCPU-minutes."]}}